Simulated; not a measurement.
{"property": "how strain changes a point defect's energies", "host": "zinc-blende ZnSe", "formula": "ZnSe", "defect": "Li on a site of Zn paired with a vacancy of Se", "symbol": "Li_Zn–v_Se", "method": "Plane-wave PAW DFT, in a supercell of 256 sites with one k-point away from Γ, Gaussian smearing of 0.01 eV and no symmetry, at 0 K and without vibrations, dispersion or spin–orbit coupling. Each charge starts from its own lowest site, structure and spin, which a search of many sites, rebonded shapes and random moves had found in r²SCAN and HSE06, without strain and with an older build. Other low shapes or spins were tried again here, and any that came lower was taken. HSE06 relaxed the atoms to 0.005 eV/Å without strain, and to 0.01 at each strain of the series. DD-r²SCAN and r²SCAN each moved the atoms again, without strain. Each method has its own lattice and elastic constants, and its cutoff's middle is 390 eV in HSE06, 450 eV in DD-r²SCAN and 450 eV in r²SCAN. DD-r²SCAN is a dielectric-dependent global hybrid on r²SCAN, whose 15.6% of exact exchange is the inverse of r²SCAN's optical permittivity. G₀W₀ gives only the slope of the host's gap, on r²SCAN's orbitals and lattice and among 6×6×6 k-points. Each relaxed cell was searched for lower electronic states. A strained one starts from the unstrained structure and magnetic order, so another form may come lower under strain. Dipoles come from the stress less the perfect supercell's, averaged over the defect's own symmetry. Charged formation energies have Kumagai and Oba's correction, with r²SCAN's static permittivity and its slope in the strain. Their dipoles take the band edge's own slope, in place of the program's estimated offset.", "known_error": "Against measurements, and as a share of their mean size, HSE06 missed the volumes of 12 dopants in Si, Ge, GaAs and diamond by 20% on average, the pressure shifts of 16 levels in Si, Ge, GaAs and InP by 19%, and the traceless dipoles of 6 defects in Si and diamond by 26%, with every clear sign right. Most of those levels' shifts are largely the band's own. No other host was checked, and so no oxide or nitride.", "definitions": "Strain and stress are positive in tension. The conventional cell's a lies along x and its b in the plane of x and y, and tensors are listed as xx, yy, zz, yz, xz and xy. The elastic dipole is minus the formation energy's slope in the strain, with the atoms' chemical potentials fixed. The relaxation volume is that energy's slope in the pressure, where 1 Å³ is 6.24 meV/GPa. It's the crystal's change of volume at a fixed number of sites. An atom's listed neighbours are only its nearest, and may leave out bonds that are over about a tenth longer. So these volumes and the series leave out the new site that a vacancy's atom may take elsewhere, which its formation volume and enthalpy would include. A charged defect's values depend on where its electrons go, and have the Fermi level tied to the valence band's top unless they name the conduction band. Where a strain splits either edge, dipoles and slopes take its mean, while the series takes the highest valence state and the lowest conduction one. Under biaxial strain the crystal is a film on the named plane with a free face, and under uniaxial stress a bar along the named direction with free sides, both by linear elasticity. Slopes are for the printed orientation under each equivalent plane or direction. The series takes at each sign the one that lowers the energy most, as if the defect could turn. Each charge is oriented and turned by itself, so the difference of two charges' printed slopes needn't be a level's.", "notes": [], "host_crystal": {"space_group": "F-43m", "a_b_c_Å": {"HSE06": [5.701, 5.701, 5.701], "DD-r²SCAN": [5.664, 5.664, 5.664], "r²SCAN": [5.667, 5.667, 5.667]}, "volume_per_atom_Å3": {"HSE06": 23.16, "DD-r²SCAN": 22.71, "r²SCAN": 22.74}, "bulk_modulus_GPa": {"HSE06": 62, "DD-r²SCAN": 67, "r²SCAN": 65}, "elastic_constants_in_HSE06_GPa": {"C11": 87, "C12": 50, "C44": 40}, "band_gap_eV": {"HSE06": 2.34, "DD-r²SCAN": 2.82, "r²SCAN": 1.88}, "gap_under_pressure_meV_per_GPa": {"HSE06": 72.1, "DD-r²SCAN": 69.9, "r²SCAN": 65.6, "G₀W₀": 77.5}, "dipole_to_add_per_unit_charge_for_the_conduction_band_in_HSE06_eV": [4.5, 4.5, 4.5, 0.0, 0.0, 0.0]}, "states": [{"charge": 1, "net_spin_μB": 0, "structure_in_HSE06": {"point_group_within_0.04_Å": "3m", "in_words": "One Li has 3 Se at 2.41 Å, and lies 0.35 Å from a site of Zn, which in the perfect crystal has 4 neighbours at a mean 2.47 Å. A site of Se, which in the perfect crystal has 4 neighbours at a mean 2.47 Å, is empty, with 1 Li at 2.82 Å and 3 Zn at 3.10 Å from its middle. The host's other largest moves are Zn by 0.63 Å, Zn by 0.63 Å and Zn by 0.63 Å.", "nearest_atoms_Å": ["Li 0.81 0.81 -0.81", "Se 2.05 2.05 0.85", "Se 2.05 -0.85 -2.05", "Se -0.85 2.05 -2.05", "Zn 0.99 -2.60 2.60", "Zn -2.60 0.99 2.60", "Zn -2.60 -2.60 -0.99"]}, "Bader_charges_and_volumes_in_HSE06": "Li +0.87 e and 4.1 Å³; the perfect host's Se -0.86 e and 31.6 Å³; the perfect host's Zn +0.86 e and 14.7 Å³", "elastic_dipole_eV": {"HSE06": [7.0, 7.0, 7.0, 0.8, 0.8, -0.8], "DD-r²SCAN": [7.3, 7.3, 7.3, 0.8, 0.8, -0.8], "r²SCAN": [7.1, 7.1, 7.1, 0.8, 0.8, -0.8]}, "relaxation_volume_Å3": {"HSE06": 18.1, "DD-r²SCAN": 17.5, "r²SCAN": 17.5}, "relaxation_volume_with_the_Fermi_level_at_the_conduction_band_Å3": {"HSE06": 29.6, "DD-r²SCAN": 28.7, "r²SCAN": 28.0}, "slopes_of_the_formation_energy": {"meV_per_%_of_biaxial_strain": {"(0 0 1), (0 1 0), (1 0 0)": {"HSE06": -59, "DD-r²SCAN": -60, "r²SCAN": -59}}, "meV_per_%_of_strain_under_uniaxial_stress": {"[1 1 0], [1 0 -1], [0 1 -1]": {"HSE06": -22, "DD-r²SCAN": -22, "r²SCAN": -21}, "[1 -1 0], [0 1 1], [1 0 1]": {"HSE06": -38, "DD-r²SCAN": -39, "r²SCAN": -38}}}}, {"charge": -1, "net_spin_μB": 0, "structure_in_HSE06": {"point_group_within_0.04_Å": "m", "in_words": "One Li has 3 Se at 2.47 to 2.49 Å, and lies on a site of Zn, which in the perfect crystal has 4 neighbours at a mean 2.47 Å. A site of Se, which in the perfect crystal has 4 neighbours at a mean 2.47 Å, is empty, with 2 Zn at 1.82 Å, 1 Li at 2.37 Å and 1 Zn at 2.87 Å from its middle. The host's other largest moves are Zn by 0.73 Å, Zn by 0.73 Å and Zn by 0.40 Å.", "nearest_atoms_Å": ["Li 0.69 0.69 -0.67", "Zn 0.24 -1.60 1.94", "Zn -1.60 0.24 1.94", "Se 2.15 2.15 0.69", "Se 2.13 -0.68 -2.17", "Se -0.68 2.13 -2.16", "Zn -2.35 -2.35 -0.98"]}, "Bader_charges_and_volumes_in_HSE06": "Li +0.88 e and 4.3 Å³", "elastic_dipole_eV": {"HSE06": [-7.7, -7.7, -5.3, 0.5, 0.5, 3.2], "DD-r²SCAN": [-8.6, -8.6, -6.2, 0.5, 0.5, 3.2], "r²SCAN": [-8.8, -8.8, -6.4, 0.5, 0.5, 3.2]}, "relaxation_volume_Å3": {"HSE06": -17.8, "DD-r²SCAN": -18.7, "r²SCAN": -19.6}, "relaxation_volume_with_the_Fermi_level_at_the_conduction_band_Å3": {"HSE06": -29.3, "DD-r²SCAN": -29.9, "r²SCAN": -30.1}, "slopes_of_the_formation_energy": {"meV_per_%_of_biaxial_strain": {"(0 0 1)": {"HSE06": 92, "DD-r²SCAN": 100, "r²SCAN": 101}, "(0 1 0), (1 0 0)": {"HSE06": 42, "DD-r²SCAN": 47, "r²SCAN": 48}}, "meV_per_%_of_strain_under_uniaxial_stress": {"[1 1 0], [0 1 1], [1 0 1]": {"HSE06": 15, "DD-r²SCAN": 19, "r²SCAN": 19}, "[1 -1 0]": {"HSE06": 78, "DD-r²SCAN": 82, "r²SCAN": 82}, "[1 0 -1], [0 1 -1]": {"HSE06": 26, "DD-r²SCAN": 28, "r²SCAN": 30}}}}], "levels": [{"transition": "(+1/-1)", "above_the_valence_band_eV": {"HSE06": 1.84, "DD-r²SCAN": 1.88, "r²SCAN": 1.31}, "growth_of_its_distance_from_the_valence_band_meV_per_GPa": {"HSE06": -112, "DD-r²SCAN": -113, "r²SCAN": -116}, "growth_of_its_distance_from_the_conduction_band_meV_per_GPa": {"HSE06": 184, "DD-r²SCAN": 183, "r²SCAN": 181}}], "agreement_of_the_methods": "Each of the defect's volumes and slopes has 3 methods. Of the 14 that aren't close to zero, they agree on every sign, and their range is a median 4% of the largest size. They agree on the order of the charges' volumes.", "series_in_HSE06": {"hydrostatic_pressure": {"volume_change_%": [-1.5, 0.0, 1.5], "pressure_GPa": [0.97, 0.0, -0.9], "band_gap_eV": [2.405, 2.338, 2.271], "charge_+1": {"change_in_formation_energy_meV": [102, 0, -108], "the_same_at_the_conduction_band_meV": [169, 0, -175], "mean_distance_from_Li_to_its_3_nearest_Se_Å": [2.398, 2.413, 2.429], "mean_distance_from_an_empty_site_of_Se_to_its_neighbours_Å": [2.988, 3.031, 3.07]}, "charge_-1": {"change_in_formation_energy_meV": [-120, 0, 89], "mean_distance_from_Li_to_its_3_nearest_Se_Å": [2.479, 2.483, 2.488], "mean_distance_from_an_empty_site_of_Se_to_its_neighbours_Å": [2.147, 2.219, 2.284]}, "(+1/-1)_above_the_valence_band_eV": [1.725, 1.836, 1.935]}, "biaxial_strain_on_(0 0 1)_unless_another_is_named": {"strain_%": [-2.0, -1.0, 0.0, 1.0, 2.0], "stress_GPa": [-1.68, -0.82, 0.0, 0.77, 1.49], "volume_change_per_unit_strain": 0.85, "band_gap_eV": [2.349, 2.346, 2.338, 2.247, 2.16], "rise_of_the_valence_top_beyond_its_mean_slope_meV": [60, 28, 0, 51, 98], "what_spin–orbit_coupling_would_add_to_that_rise_meV": [1, 0, 0, -23, -39], "charge_+1": {"change_in_formation_energy_meV": [146, 80, 0, -15, -49], "the_same_at_the_conduction_band_meV": [158, 89, 0, -106, -226], "mean_distance_from_Li_to_its_3_nearest_Se_Å": [2.397, 2.405, 2.413, 2.422, 2.432], "mean_distance_from_an_empty_site_of_Se_to_its_neighbours_Å": [2.985, 3.008, 3.031, 3.054, 3.078]}, "charge_-1": {"plane": ["(0 0 1)", "(0 0 1)", null, "(0 1 0)", "(0 1 0)"], "change_in_formation_energy_meV": [-280, -130, 0, -18, -47], "mean_distance_from_Li_to_its_3_nearest_Se_Å": [2.482, 2.483, 2.483, 2.487, 2.492], "mean_distance_from_an_empty_site_of_Se_to_its_neighbours_Å": [2.167, 2.191, 2.219, 2.259, 2.3]}, "(+1/-1)_above_the_valence_band_eV": [1.623, 1.731, 1.836, 1.835, 1.837]}, "uniaxial_stress_along_[1 1 0]_unless_another_is_named": {"strain_%": [-1.0, 0.0, 1.0], "stress_GPa": [-0.81, 0.0, 0.78], "volume_change_per_unit_strain": 0.43, "band_gap_eV": [2.31, 2.338, 2.292], "rise_of_the_valence_top_beyond_its_mean_slope_meV": [45, 0, 26], "what_spin–orbit_coupling_would_add_to_that_rise_meV": [-20, 0, -5], "charge_+1": {"direction": ["[1 1 0]", null, "[1 -1 0]"], "change_in_formation_energy_meV": [63, 0, -17], "the_same_at_the_conduction_band_meV": [35, 0, -62], "mean_distance_from_Li_to_its_3_nearest_Se_Å": [2.411, 2.413, 2.42], "mean_distance_from_an_empty_site_of_Se_to_its_neighbours_Å": [3.022, 3.031, 3.045]}, "charge_-1": {"direction": ["[1 -1 0]", null, "[1 1 0]"], "change_in_formation_energy_meV": [-126, 0, -15], "mean_distance_from_Li_to_its_3_nearest_Se_Å": [2.485, 2.483, 2.484], "mean_distance_from_an_empty_site_of_Se_to_its_neighbours_Å": [2.209, 2.219, 2.234]}, "(+1/-1)_above_the_valence_band_eV": [1.741, 1.836, 1.837]}}, "run_times": ["r²SCAN relaxation and search for lower states of the perfect supercell, in the DFT code (256 atoms): 343 s on 32 vCPUs (Intel Xeon).", "r²SCAN relaxation, in the DFT code, 5 runs (255 atoms): 441 to 801 s each on 16 vCPUs (AMD EPYC 9755, Intel Xeon 6975P-C, Intel Xeon Platinum 8488C).", "HSE06 relaxation and search for lower states of the perfect supercell, in the DFT code (256 atoms): 89 s on one H100.", "HSE06 relaxation and search for lower states, in the DFT code, 2 runs (255 atoms): 94 to 103 s each on one H100.", "HSE06 relaxations and searches for lower states under strain of the perfect supercell, in the DFT code, 5 runs (256 atoms): 170 to 333 s each on one H100.", "HSE06 relaxations and searches for lower states under strain, in the DFT code, 2 runs (255 atoms): 711 to 736 s each on one H100.", "HSE06 relaxation, in the DFT code, 2 runs (255 atoms): 26 s each on one H100.", "DD-r²SCAN relaxation and search for lower states of the perfect supercell, in the DFT code (256 atoms): 132 s on one H100.", "DD-r²SCAN relaxation and search for lower states, in the DFT code, 2 runs (255 atoms): 149 to 157 s each on one H100.", "r²SCAN relaxation and search for lower states, in the DFT code, 2 runs (255 atoms): 541 to 684 s each on 32 vCPUs (Intel Xeon 6975P-C)."]}